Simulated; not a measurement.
{"material": "amorphous SiO₂/largely crystalline HfO₂ with an oxide layer of 75% Be and 25% Y", "family": "dipole layers between amorphous silica and largely crystalline hafnia", "design": {"dopant": "Be", "codopant": "Y", "share": 25}, "added_cations_1e14_per_cm2": {"Be": 5.44, "Y": 1.81}, "method": "Learned potentials made this structure. NEP89 quenched the two films, and PET-MAD relaxed them, and then, with every mass set to 25 u, melted the middle of the stack at 5000 K, held it at 3200 K for 4.5 ps, cooled it to 1400 K in 9 ps and then to 100 K, and relaxed it. r²SCAN at 500 eV (PAW, Γ point, dipole correction) then relaxed it for up to 12 steps, towards 0.12 eV/Å. Atoms tagged 0 stayed where the potentials put them, and those tagged 2 moved as one body. The undoped stacks' and crystalline oxides' values were calculated beforehand in the DFT code, with the same PAW files. A threshold shift is the vacuum step of a blank, which is the same stack with a layer of HfO₂, less this stack's.", "check_against_measurements": "This method missed its check: for six elements, differences between mean shifts were 0.32 V off, where 0.25 was allowed and predicting no change gives 0.44. That supports a large change's direction, and not its size. The other quantities are unchecked. No measured shift was compared for Be. Measured with Y alone, in other stacks: −0.14 V for 0.1 nm of its oxide, and −0.22 V for 0.7 nm (Zheng et al., IEEE Transactions on Electron Devices, 2022).", "limits": "There is no silicon channel, gate metal or fixed charge, and the layer was put at the interface by hand. The potentials have no explicit long-range electrostatics. PET-MAD's energies favour large dipoles more than r²SCAN's do, so it probably exaggerates differences between layers. The slab's free faces can set its gap. The melt's height is fixed by an assumed volume for each oxide, which the added thickness mostly repeats.", "note": "This is one small glass. Its step scatters from glass to glass by 0.6 to 1.2 V, depending on the layer, so only the mean of many is a prediction. A state's shares are as the DFT code divides it among the atoms, and another division would give other shares.", "zero_of_the_shifts": "The blank only adds HfO₂ to HfO₂, which should shift nothing, yet its vacuum step lies 0.26 ± 0.05 V from that of the stack with no layer, for an unknown cause. So the zero of these shifts is unsure by about that much, and those from the blank were mostly more negative than the measured ones. This layer's mean shift is negative from the blank and positive from the stack with no layer, so the calculation doesn't show which way it moves a threshold.", "threshold_shift_of_all_cells_V": {"mean": -0.084, "standard_error": 0.073, "cells": 128, "mean_from_the_stack_with_no_layer": 0.18}, "r2SCAN": {"vacuum_step_hafnia_less_silica_eV": -1.218, "slab_gap_eV": 4.098, "highest_filled_state_shares": {"O": 0.95, "Si": 0.0, "Hf": 0.05, "Be": 0.0, "Y": 0.0}, "lowest_empty_state_shares": {"O": 0.36, "Si": 0.0, "Hf": 0.62, "Be": 0.0, "Y": 0.02}, "threshold_shift_V": 0.252, "largest_force_left_eV_per_angstrom": 0.078, "dopants": {"Be": {"effective_coordination_number": 3.22, "oxygen_bond_angstrom": 1.582, "share_of_its_oxygens_on_Si": 0.39, "share_of_its_oxygens_on_Hf": 0.83}, "Y": {"effective_coordination_number": 5.54, "oxygen_bond_angstrom": 2.311, "share_of_its_oxygens_on_Si": 0.42, "share_of_its_oxygens_on_Hf": 0.75}}, "Si_O_Si_bridges": 39, "oxygens_on_one_Si": 18, "O_O_bonds": 0}, "HSE06_on_that_structure": {"vacuum_step_hafnia_less_silica_eV": -1.285, "slab_gap_eV": 5.24}, "structure_from_the_learned_potentials": {"cell_angstrom": [10.5, 10.5, 28.0], "elements": "O Si Si Si O O O Si O O O O O O O Si O O Si Si O O Si O O Si O O Si O Si O Si O Si O O O Si O O O O O Si Si O O O Si O O O O Si O O Si O O O O O Si O Si O Si Si Si O O O O Hf O O O Hf Hf O Hf O Hf Hf O O Hf O O O O Hf O O O O Hf Hf O O O Hf O O Hf O O O O Hf O Hf Hf O O Hf Hf Hf O O O O O O O O O Hf O O Hf Hf Hf Hf O O O O Hf O O O O O Be Be O Y Be O O O O O Be Be O Be O Y", "tags": "00010101100101010011101101110001011110000001000010010101011110101100010112121211111222221212111212222222112122211212121121221211112122121122211111111111111111111", "positions_angstrom": [[7.743, 0.365, 5.588], [9.655, 6.299, 8.207], [7.18, 1.645, 6.463], [5.032, 6.714, 15.97], [1.966, 5.513, 5.79], [2.742, 4.013, 9.717], [10.245, 7.582, 7.422], [2.512, 9.301, 10.324], [1.427, 10.333, 10.912], [6.762, 8.245, 5.394], [7.498, 1.3, 8.041], [8.584, 9.422, 12.338], [8.402, 5.485, 7.556], [7.955, 4.486, 15.317], [0.429, 5.288, 8.129], [9.622, 8.4, 13.068], [3.124, 0.401, 6.815], [3.268, 7.054, 7.553], [1.76, 9.069, 14.367], [2.959, 4.025, 11.304], [5.421, 5.38, 16.88], [9.973, 4.476, 5.837], [3.874, 6.851, 11.0], [4.776, 7.614, 12.138], [5.882, 6.712, 7.381], [10.331, 2.135, 15.188], [6.485, 2.558, 17.17], [7.149, 10.226, 10.204], [1.796, 0.036, 7.685], [5.55, 1.588, 6.264], [4.544, 6.226, 8.139], [2.508, 7.682, 10.725], [3.195, 3.532, 8.231], [9.181, 6.583, 9.723], [8.992, 6.049, 11.276], [0.603, 2.331, 10.99], [7.487, 6.08, 11.903], [1.057, 1.199, 8.579], [6.973, 10.341, 8.59], [4.412, 6.795, 5.254], [4.245, 4.676, 7.757], [9.366, 8.758, 5.403], [4.045, 2.17, 8.34], [3.852, 5.377, 11.712], [7.913, 9.271, 5.983], [8.308, 4.665, 6.159], [7.144, 5.593, 5.356], [2.264, 9.379, 8.73], [9.909, 7.135, 12.114], [2.872, 6.86, 5.975], [5.365, 10.351, 8.232], [4.738, 6.606, 9.68], [7.734, 9.245, 7.632], [3.926, 9.768, 11.013], [6.051, 6.814, 5.769], [9.513, 4.542, 11.451], [7.751, 3.126, 6.133], [8.318, 0.164, 11.29], [6.367, 7.098, 15.139], [0.463, 9.252, 13.416], [0.48, 2.306, 16.648], [1.903, 3.441, 7.219], [5.991, 3.595, 13.603], [0.908, 4.65, 6.696], [0.816, 1.422, 14.136], [4.391, 9.214, 12.478], [0.64, 10.018, 6.714], [0.274, 8.526, 6.222], [4.538, 0.976, 7.382], [0.529, 0.996, 10.155], [1.712, 7.989, 5.585], [5.629, 9.899, 13.124], [8.045, 1.48, 12.24], [2.161, 5.856, 20.924], [7.26, 0.651, 16.707], [10.134, 2.361, 20.718], [2.181, 3.991, 14.847], [2.162, 9.356, 20.927], [5.007, 2.545, 18.657], [4.51, 5.863, 18.685], [7.48, 9.743, 15.195], [7.329, 4.484, 17.263], [0.668, 7.716, 19.08], [3.628, 9.355, 22.324], [6.292, 0.612, 21.223], [7.407, 2.363, 20.925], [4.879, 5.861, 20.74], [6.292, 7.61, 21.223], [2.6, 5.45, 17.501], [4.922, 0.609, 22.697], [1.957, 10.045, 15.616], [7.738, 4.112, 22.741], [10.246, 9.463, 18.592], [6.132, 4.308, 19.059], [1.014, 3.906, 18.959], [7.404, 9.362, 20.928], [3.324, 10.07, 18.209], [3.627, 2.355, 22.325], [8.884, 2.36, 22.305], [10.177, 7.61, 22.672], [7.736, 0.613, 22.74], [10.133, 5.859, 20.717], [3.626, 5.855, 22.322], [4.879, 9.361, 20.741], [8.154, 6.345, 17.477], [3.312, 0.658, 16.553], [2.479, 7.605, 22.741], [8.949, 0.649, 18.032], [2.48, 4.105, 22.74], [4.923, 7.607, 22.698], [1.048, 0.605, 21.205], [8.797, 1.575, 15.35], [2.16, 5.716, 15.608], [1.048, 4.105, 21.203], [6.459, 1.419, 14.604], [2.479, 0.605, 22.746], [7.839, 2.71, 13.81], [8.884, 5.859, 22.305], [10.214, 2.272, 18.508], [3.691, 4.106, 19.24], [10.178, 4.107, 22.673], [9.198, 7.709, 14.524], [10.175, 0.61, 22.673], [4.923, 4.109, 22.699], [5.696, 7.499, 19.197], [4.88, 2.362, 20.742], [5.936, 0.703, 19.096], [7.168, 9.219, 17.647], [5.139, 9.354, 18.459], [4.402, 7.676, 17.083], [2.162, 2.354, 20.927], [2.311, 2.573, 13.546], [1.047, 7.606, 21.203], [8.883, 9.36, 22.305], [7.922, 8.035, 16.23], [7.406, 5.861, 20.926], [0.005, 5.745, 15.946], [8.965, 3.838, 18.206], [7.738, 7.61, 22.74], [6.292, 4.111, 21.223], [10.133, 9.36, 20.718], [3.288, 2.43, 17.552], [0.836, 0.553, 19.044], [9.923, 3.512, 14.336], [3.615, 2.734, 11.981], [9.495, 4.75, 15.188], [10.422, 7.42, 15.582], [5.223, 0.112, 16.624], [10.231, 5.825, 18.357], [6.543, 10.394, 14.177], [3.818, 1.804, 14.64], [4.004, 6.219, 14.82], [9.899, 8.382, 16.846], [9.532, 0.39, 10.239], [1.596, 4.231, 12.171], [5.225, 2.317, 14.232], [0.267, 3.731, 11.461], [3.098, 9.103, 13.459], [2.498, 3.879, 18.277], [1.44, 7.584, 15.039], [5.9, 5.78, 13.203]]}, "structure_after_r2SCAN": {"cell_angstrom": [10.5, 10.5, 28.0], "elements": "O Si Si Si O O O Si O O O O O O O Si O O Si Si O O Si O O Si O O Si O Si O Si O Si O O O Si O O O O O Si Si O O O Si O O O O Si O O Si O O O O O Si O Si O Si Si Si O O O O Hf O O O Hf Hf O Hf O Hf Hf O O Hf O O O O Hf O O O O Hf Hf O O O Hf O O Hf O O O O Hf O Hf Hf O O Hf Hf Hf O O O O O O O O O Hf O O Hf Hf Hf Hf O O O O Hf O O O O O Be Be O Y Be O O O O O Be Be O Be O Y", "tags": "00010101100101010011101101110001011110000001000010010101011110101100010112121211111222221212111212222222112122211212121121221211112122121122211111111111111111111", "positions_angstrom": [[7.743, 0.365, 5.588], [9.655, 6.299, 8.207], [7.18, 1.645, 6.463], [4.925, 6.75, 15.776], [1.966, 5.513, 5.79], [2.704, 4.059, 9.678], [10.245, 7.582, 7.422], [2.486, 9.267, 10.317], [1.375, 10.271, 10.896], [6.762, 8.245, 5.394], [7.498, 1.3, 8.041], [8.634, 9.36, 12.197], [8.402, 5.485, 7.556], [7.853, 4.565, 15.058], [0.429, 5.288, 8.129], [9.66, 8.344, 12.934], [3.124, 0.401, 6.815], [3.268, 7.054, 7.553], [1.749, 9.022, 14.278], [2.974, 4.056, 11.252], [5.365, 5.418, 16.664], [9.973, 4.476, 5.837], [3.88, 6.852, 10.984], [4.798, 7.616, 12.099], [5.882, 6.712, 7.381], [10.255, 2.136, 15.022], [6.402, 2.595, 16.955], [7.145, 10.193, 10.186], [1.796, 0.036, 7.685], [5.55, 1.588, 6.264], [4.544, 6.226, 8.139], [2.496, 7.654, 10.724], [3.195, 3.532, 8.231], [9.158, 6.629, 9.693], [9.02, 6.0, 11.205], [0.722, 2.263, 11.098], [7.538, 6.014, 11.868], [1.057, 1.199, 8.579], [6.973, 10.341, 8.59], [4.412, 6.795, 5.254], [4.245, 4.676, 7.757], [9.366, 8.758, 5.403], [4.045, 2.17, 8.34], [3.886, 5.374, 11.678], [7.913, 9.271, 5.983], [8.308, 4.665, 6.159], [7.144, 5.593, 5.356], [2.264, 9.379, 8.73], [9.981, 7.041, 12.045], [2.872, 6.86, 5.975], [5.365, 10.351, 8.232], [4.748, 6.624, 9.668], [7.734, 9.245, 7.632], [3.894, 9.762, 10.979], [6.051, 6.814, 5.769], [9.543, 4.488, 11.249], [7.751, 3.126, 6.133], [8.326, 0.144, 11.234], [6.268, 7.18, 14.978], [0.501, 9.193, 13.266], [0.441, 2.309, 16.462], [1.903, 3.441, 7.219], [5.892, 3.559, 13.434], [0.908, 4.65, 6.696], [0.686, 1.356, 13.979], [4.405, 9.209, 12.428], [0.64, 10.018, 6.714], [0.274, 8.526, 6.222], [4.538, 0.976, 7.382], [0.544, 0.984, 10.158], [1.712, 7.989, 5.585], [5.665, 9.927, 12.979], [8.018, 1.433, 12.188], [2.097, 5.882, 20.698], [7.189, 0.672, 16.576], [10.07, 2.387, 20.492], [2.112, 3.855, 14.659], [2.098, 9.383, 20.701], [4.937, 2.577, 18.436], [4.448, 5.884, 18.472], [7.502, 9.79, 15.045], [7.263, 4.509, 17.047], [0.627, 7.737, 18.879], [3.564, 9.381, 22.099], [6.228, 0.638, 20.997], [7.344, 2.389, 20.7], [4.816, 5.887, 20.515], [6.228, 7.636, 20.997], [2.531, 5.412, 17.25], [4.859, 0.635, 22.472], [1.848, 10.019, 15.52], [7.674, 4.138, 22.516], [10.213, 9.484, 18.378], [6.07, 4.347, 18.829], [0.958, 3.928, 18.745], [7.341, 9.388, 20.702], [3.268, 10.109, 18.031], [3.564, 2.381, 22.099], [8.821, 2.386, 22.08], [10.113, 7.637, 22.446], [7.672, 0.639, 22.514], [10.069, 5.886, 20.492], [3.563, 5.881, 22.097], [4.816, 9.387, 20.516], [8.098, 6.35, 17.287], [3.25, 0.662, 16.356], [2.416, 7.631, 22.515], [8.9, 0.659, 17.856], [2.416, 4.132, 22.515], [4.859, 7.633, 22.472], [0.984, 0.632, 20.98], [8.705, 1.645, 15.254], [2.084, 5.61, 15.37], [0.984, 4.131, 20.977], [6.385, 1.431, 14.478], [2.415, 0.631, 22.52], [7.748, 2.725, 13.692], [8.821, 5.885, 22.079], [10.154, 2.294, 18.302], [3.626, 4.13, 19.032], [10.114, 4.133, 22.448], [9.168, 7.693, 14.372], [10.111, 0.636, 22.447], [4.859, 4.135, 22.473], [5.64, 7.51, 18.971], [4.817, 2.388, 20.516], [5.905, 0.734, 18.853], [7.121, 9.22, 17.476], [5.069, 9.367, 18.248], [4.284, 7.696, 16.891], [2.098, 2.38, 20.701], [2.203, 2.457, 13.324], [0.983, 7.632, 20.977], [8.82, 9.386, 22.08], [7.871, 8.059, 16.053], [7.343, 5.887, 20.7], [-0.067, 5.707, 15.732], [8.903, 3.844, 17.957], [7.674, 7.636, 22.514], [6.228, 4.137, 20.998], [10.069, 9.386, 20.492], [3.236, 2.443, 17.332], [0.789, 0.579, 18.828], [9.844, 3.504, 14.152], [3.603, 2.724, 11.853], [9.412, 4.769, 14.954], [10.383, 7.376, 15.424], [5.155, 0.078, 16.411], [10.177, 5.852, 18.137], [6.543, 10.428, 14.052], [3.73, 1.704, 14.415], [3.929, 6.182, 14.632], [9.857, 8.335, 16.676], [9.515, 0.475, 10.182], [1.601, 4.29, 12.091], [5.133, 2.268, 14.036], [0.306, 3.72, 11.386], [3.142, 9.097, 13.448], [2.441, 3.905, 18.058], [1.414, 7.536, 14.914], [5.921, 5.744, 13.136]]}, "run_times": ["melt and quench of 2 cells with the learned potential PET-MAD, 64 runs (161 atoms): 2,073 to 7,025 s each on 4 vCPUs (AMD EPYC, Intel Xeon).", "r²SCAN relaxation, 128 runs (161 atoms): 112 to 794 s each on 16 vCPUs (AMD EPYC, Intel Xeon).", "HSE06 single point, 4 runs (161 atoms): 350 to 705 s each on 16 vCPUs (AMD EPYC, Intel Xeon)."]}